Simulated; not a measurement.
{"formula": "Ca3Si2As4", "space_group": "P2_1/c", "property": "band gap", "method": {"name": "HSE06, without phonons or spin–orbit coupling, but for the values that name the coupling", "program": "dft", "known_error": "In our tests on 150 semiconductors to which it gave 1 to 4 eV, HSE06 missed the measured gap by 0.3 eV on average, and was up to about 1 eV too narrow in ionic ones."}, "notes": ["Coordinates of k are in the reciprocal axes of the conventional cell."], "caution": "The crystal's structure or ground state is in some doubt; see the notes after the results.", "structure": {"cell": {"a": 7.285, "b": 17.685, "c": 7.149, "beta": 111.63}, "sites": [["Ca", "4e", 0.2192, 0.1838, 0.0128], ["Ca", "4e", 0.2549, 0.0602, 0.5114], ["Ca", "4e", 0.2612, 0.5595, 0.5027], ["Si", "4e", 0.2121, 0.6296, 0.0298], ["Si", "4e", 0.3153, 0.7402, 0.9203], ["As", "4e", 0.0082, 0.5616, 0.7522], ["As", "4e", 0.0385, 0.687, 0.2227], ["As", "4e", 0.4967, 0.1972, 0.7716], ["As", "4e", 0.4977, 0.5678, 0.2417]], "relaxed_in": "r²SCAN", "starting_structure": "a measured one from the Crystallography Open Database"}, "values": {"band_gap_eV": 1.43, "gap_type": "direct", "valence_top_at": "Γ", "conduction_bottom_at": "Γ", "least_direct_gap_eV": 1.43, "band_gap_with_spin_orbit_eV": 1.41}, "ground_state": {"method": "r²SCAN", "program": "dft", "energy_above_hull_meV_per_atom": 0, "band_gap_eV": 1.12, "magnetic_order": "none"}, "notes_on_the_results": {"notes": ["The conduction bands are as low at the zone-boundary point k = (0.5, 0, −0.5), to within 0.01 eV.", "The gap with spin–orbit coupling is HSE06's, less the 0.02 eV that the coupling takes from the gap in r²SCAN on this structure.", "The remaining notes are on the crystal's structure and ground state.", "Learned potentials relaxed some other structures of this formula and put them higher, and DFT didn't calculate them, so one may still be lower."]}, "run_times": {"this_property": ["HSE06 single point with band energies (36 atoms, 10 k-points, bands at 1 k-point): 4.0 min on 32 vCPUs (AMD EPYC).", "r²SCAN+SOC single point with band energies (36 atoms, 12 k-points, with a search for the band edges): 96 min on 16 vCPUs (AMD EPYC).", "Together these used 28 vCPU-hours.", "Of these, the runs added for a study of the band edges with spin–orbit coupling used 26 vCPU-hours."]}}